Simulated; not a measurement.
{"formula": "NaRhZrO4", "space_group": "Imma", "property": "point defect", "of": {"defect": "Nb on Zr's site"}, "method": {"name": "HSE06 supercell at one k-point, with the atoms held where r²SCAN left them after a search in PBEsol, and corrected for its size", "program": "VASP 6.6.1, with our DFT code for the band gap and the permittivities, and pydefect 0.10.1 for the correction"}, "notes": ["Charges from +1 to −1 were calculated, in a supercell of 84 atoms whose images lie 10.7 Å apart. There, at one mean-value k-point, away from Γ, VASP relaxed 14 defect structures with PBEsol, and then, with r²SCAN, the best at each charge that the defect held. A relaxation stops, often at its first step in the second functional, once it is predicted to gain under 4 meV more in the first or 8 meV in the second, and that gain is counted. One that runs out of steps may have up to 50 meV left. The size correction (after Kumagai and Oba) uses a static permittivity of 17 to 20 by axis.", "Where Nb has a partly filled d or f shell, its levels are less sure, since its structures and spins come from semilocal functionals, and a hybrid too can misplace such a shell.", "Each charge's spin was chosen at a k-point that splits degenerate levels, and in PBEsol unless another came close there, so a higher one may be the true one. Only the nearest neighbours are listed, so longer bonds may be left out.", "In such a compound of Rh, HSE06's gap may be too wide as well as too narrow, and the levels' depths err with it.", "The remaining notes are on the crystal's structure and ground state.", "In our tests on compounds of Rh, Ir, Pd, Pt or Au with oxygen or a halogen, the gap in r²SCAN was typically 30 to 50% narrower than HSE06's, which may itself be too wide."], "structure": {"cell": {"a": 6.469, "b": 6.528, "c": 8.451}, "sites": [["Na", "4e", 0, 0.25, 0.6178], ["Rh", "4c", 0.25, 0.25, 0.25], ["Zr", "4a", 0, 0, 0], ["O", "8h", 0, 0.0485, 0.2469], ["O", "8i", 0.2067, 0.25, 0.0043]], "relaxed_in": "r²SCAN", "starting_structure": "a calculated one from the Alexandria database"}, "values": {"host_band_gap_eV": 3.08, "stable_charges": [1, 0, -1], "transition_levels": [{"charges": "+1/0", "above_valence_band_eV": 1.88, "below_conduction_band_eV": 1.2}, {"charges": "0/-1", "above_valence_band_eV": 2.29, "below_conduction_band_eV": 0.79}]}, "ground_state": {"method": "r²SCAN", "program": "our DFT code", "energy_above_hull_meV_per_atom": 107, "magnetic_order": "none"}, "notes_on_the_results": {"notes": ["VASP then ran HSE06 on three of the defect's structures and on the perfect cell, with the atoms held. Those are the states that were stable in r²SCAN or might become so, with any other spin that lay lowest in PBEsol but that neither of the two could hold, and the hybrid hasn't tested any other charge. The valence-band top is the perfect cell's highest level, moved by r²SCAN's step from its k-point to the true top, and the gap of 3.1 eV is HSE06's by our DFT code.", "As the Fermi level rises through the gap, the defect's charge goes from +1 to 0, then −1. (+1/0) lies 1.88 eV above the valence-band top and 1.20 eV below the conduction-band bottom. (0/−1) lies 2.29 eV above the valence-band top and 0.79 eV below the conduction-band bottom.", "Counting from the valence-band top, the study from r²SCAN's energies, in the same gap, has (+1/0) at 1.91 eV; (0/−1) at 2.10 eV.", "At a charge of +1, it has 6 O at 1.99 to 2.09 Å, where Zr had 6 O at 2.11 Å. At a charge of 0, with one unpaired electron and 77% of the atoms' spin on one Rh, it has 6 O at 1.94 to 2.13 Å, where Zr had 6 O at 2.11 Å. At a charge of −1, it has 6 O at 1.92 to 2.19 Å, where Zr had 6 O at 2.11 Å, and one O atom has moved 0.9 Å off its site."], "on_the_method": {"known_error": "Twenty donors' levels were 0.13 eV from measured ones on average, but the eight deeper than 0.1 eV were 0.3 off and the worst 1.2."}}, "run_times": {"this_property": ["Our DFT code, r²SCAN single point (14 atoms, 4×4×4 k-mesh): 6 s on 4 vCPUs (Intel Xeon).", "Our DFT code, HSE06 single point with band energies (14 atoms, 4×4×4 k-mesh, bands at 4 k-points): 80 s on 16 vCPUs (Intel Xeon).", "Our DFT code, r²SCAN single point with band energies (14 atoms, 5×5×5 k-mesh, bands at 4 k-points): 10 s on 4 vCPUs (Intel Xeon).", "Our DFT code, r²SCAN DFPT Γ-point phonons, permittivity and Born charges with their ground state (14 atoms, 96 k-points, further k-points of its own for the field's response): 65 s on 16 vCPUs (Intel Xeon).", "pydefect, finite-size charge corrections, 15 runs: 2 to 3 s each on 4 vCPUs (AMD EPYC), summing to 42 s.", "Its runs, timed or not, include those on the perfect crystal, and the semilocal search for the defect's structures."]}}